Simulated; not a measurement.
{"formula": "La2Y3", "space_group": "Pnma", "property": "relaxed structure and formation energy", "method": {"name": "r²SCAN", "program": "dft", "known_error": "On alloys and other crystals with few anions or none in our tests, it missed measured formation enthalpies by 0.05 eV per atom and volumes by 1.5% on average. Its competing phases and elements may have used any of our builds. Put on one zero, their energies agreed within 0.13 meV per atom in nine of ten, but about one magnetic run in fifty ended in another state."}, "notes": ["A learned potential took the relaxation's first steps, and DFT finished it. No distortion of lower symmetry was looked for, except any that an order of spins or orbitals brings, so the crystal may be unstable against one.", "The hull is built from a list of measured and predicted phases of these elements, in the same method. Most of those were relaxed by a learned potential and then loosely by DFT, which in a few left the potential's cell as it was.", "In our tests the cohesive energies of 22 transition metals missed by 0.4 eV per atom on average, and a compound carries its elements' errors in proportion.", "The states at the Fermi level are averaged over about 0.1 eV.", "A label such as La1 counts that element's sites, in the structure's order.", "The formation energy is relative to double hcp La and hcp Y (ferromagnetic in r²SCAN, unlike the real metal; the moments lower that metal by about 40 meV per Y atom).", "r²SCAN can give a metal moments that are too large, or that the real one lacks, and can choose the wrong order."], "caution": "Some of these results are doubtful; see the notes after them.", "structure": {"cell": {"a": 11.8, "b": 3.636, "c": 16.53}, "sites": [["La", "4c", 0.1338, 0.25, 0.0411], ["La", "4c", 0.1331, 0.25, 0.6423], ["Y", "4c", 0.1056, 0.25, 0.4357], ["Y", "4c", 0.3687, 0.25, 0.3341], ["Y", "4c", 0.3802, 0.25, 0.7465]], "relaxed_in": "r²SCAN", "before_relaxation": {"source": "a calculated one from the Alexandria database", "space_group": "Pnma", "cell": {"a": 11.67, "b": 3.608, "c": 16.363}, "sites": [["La", "4c", 0.1308, 0.25, 0.0359], ["La", "4c", 0.1364, 0.25, 0.6438], ["Y", "4c", 0.1046, 0.25, 0.4368], ["Y", "4c", 0.3686, 0.25, 0.335], ["Y", "4c", 0.3813, 0.25, 0.7472]]}}, "values": {"formation_energy_eV_per_atom": 0.054, "energy_above_hull_meV_per_atom": 54, "cohesive_energy_eV_per_atom": 3.99, "band_gap_eV": 0.0, "states_at_fermi_level_per_eV_per_atom": 0.99, "unenhanced_sommerfeld_coefficient_mJ_per_K2_per_mol_of_atoms": 2.33, "density_g_per_cm3": 5.1, "volume_Å3_per_atom": 35.46, "magnetic_order": "antiferromagnetic", "kind_of_order_is_decided_in_this_method": true, "net_moment_μB_per_formula_unit": 0.0, "dimensions_of_bonding": 3, "is_polar": false, "nearest_neighbours_Å": {"La–Y": 3.39, "Y–Y": 3.53, "La–La": 3.64}, "neighbours": {"La1": "6 La (2 at 3.64, 2 at 3.70 and 2 at 3.89 Å) and 7 Y at 3.75 to 3.98 Å", "La2": "7 Y at 3.39 to 3.66 Å and 4 La (2 at 3.64 and 2 at 3.70 Å)", "Y1": "5 La (1 at 3.43, 2 at 3.59 and 2 at 3.98 Å) and 7 Y at 3.53 to 3.74 Å [anticuboctahedron]", "Y2": "7 Y at 3.53 to 3.75 Å and 5 La (2 at 3.66, 1 at 3.75 and 2 at 3.87 Å) [anticuboctahedron]", "Y3": "4 La (1 at 3.39, 1 at 3.50 and 2 at 3.85 Å) and 8 Y at 3.62 to 3.75 Å [cuboctahedron]"}, "lowest_mixture_of_other_formulas": [{"formula": "Y", "share_of_atoms": 0.6}, {"formula": "La", "share_of_atoms": 0.4}], "energy_above_that_mixture_meV_per_atom": 54}, "notes_on_the_results": {"notes": ["Another structure of this formula, one from Alexandria in space group R-3m, lies 28 meV per atom below the crystal. That structure has a formation energy of 0.026 eV per atom and 35.0 Å³ per atom, and is listed with 5 atoms in its primitive cell. On its own mesh of k-points, that structure's gap is zero in r²SCAN."]}, "run_times": {"relaxation_and_ground_state": ["The learned potential PET-MAD, first guess at the structure, which DFT may not use (20 atoms): 13 s on 4 vCPUs (AMD EPYC).", "r²SCAN single point, 2 runs (20 atoms): 59 s (60 k-points, light settings) and 71 s (12 k-points, spin-polarised) on 4 vCPUs (Intel Xeon).", "r²SCAN single point, 14 runs (20 atoms, 60 k-points, spin-polarised, light settings): 53 s to 2.5 min each on 16 vCPUs, summing to 23 min.", "r²SCAN relaxation, 4 runs (20 atoms, spin-polarised): from 2.1 min (60 k-points, 6 steps) to 6.9 min (60 k-points, 8 steps) on 16 vCPUs, summing to 15 min.", "r²SCAN single point with band energies (20 atoms, 120 k-points, bands at 84 k-points, spin-polarised): 4.4 min on 16 vCPUs (Intel Xeon).", "Together these used 11 vCPU-hours."]}}